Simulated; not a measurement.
{"material": "amorphous Si₇₈Al₂₂ oxynitride with 55% N", "nominal_atomic_percent": {"Al": 8.86, "N": 32.84, "O": 26.87, "Si": 31.42}, "how_its_cells_were_made": "The learned potential PET-MAD-S 1.6 cooled 6 melts of about 100 atoms (starting temperature 3600 to 4200 K) at 80 to 93 K/ps, with its pressure corrected to DFT's, to 45% of their starting temperature, and then to 300 K in a few ps. VASP, in r²SCAN+rVV10 without spin, then relaxed each glass's atoms and volume at 0 K. Springs kept the hot anions from pairing. So fast a quench leaves more disorder than a real glass has, and the composition may really crystallise or unmix.", "cell": "Number 6 of 6. One cell's values scatter about the glass's.", "atoms_in_the_cell": {"Al": 9, "N": 33, "O": 28, "Si": 32}, "structure": {"method": "A learned potential's quench, last relaxed in r²SCAN+rVV10 by our DFT code.", "cubic_cell_side_angstrom": 10.679, "positions_angstrom": {"Al": [[9.63, 9.75, 5.68], [1.5, 9.18, 8.47], [2.27, 3.75, 5.85], [10.04, 8.22, 3.08], [5.78, 1.56, 4.17], [4.93, 7.97, 9.28], [5.71, 10.41, 6.58], [4.61, 5.43, 10.38], [4.39, 7.65, 4.31]], "N": [[10.19, 1.17, 3.98], [6.55, 2.47, 2.5], [3.74, 3.25, 7.01], [8.95, 9.51, 3.87], [10.6, 9.65, 1.88], [10.19, 6.56, 8.09], [6.8, 6.57, 6.48], [2.63, 9.29, 2.29], [6.89, 9.95, 2.15], [6.3, 4.21, 6.69], [2.44, 4.0, 4.02], [9.04, 0.71, 6.46], [5.63, 7.77, 2.91], [5.43, 6.19, 8.93], [3.3, 9.11, 4.93], [2.36, 1.02, 3.84], [1.18, 2.12, 6.08], [6.09, 8.86, 10.48], [6.93, 5.13, 3.85], [8.77, 8.41, 6.49], [6.24, 9.02, 7.81], [4.77, 4.97, 2.18], [3.6, 2.48, 1.79], [4.65, 5.87, 4.94], [0.85, 7.93, 4.08], [10.38, 9.58, 8.23], [3.85, 1.41, 9.95], [3.13, 6.74, 3.3], [1.62, 7.98, 6.98], [1.89, 5.05, 7.16], [6.39, 9.24, 5.24], [10.43, 1.58, 8.72], [7.02, 6.62, 1.27]], "O": [[1.58, 8.92, 10.43], [5.46, 3.54, 0.16], [8.77, 1.05, 1.73], [5.92, 1.55, 5.99], [8.4, 3.06, 4.52], [1.8, 0.6, 0.69], [3.32, 4.46, 9.68], [2.01, 0.28, 8.19], [4.82, 0.2, 3.55], [10.25, 4.18, 9.39], [0.79, 10.11, 5.52], [4.43, 0.44, 7.46], [9.37, 6.77, 2.56], [8.5, 4.35, 1.9], [3.54, 9.22, 8.97], [5.97, 2.39, 8.5], [1.74, 2.86, 8.57], [7.92, 5.12, 8.7], [3.79, 7.09, 0.05], [7.45, 0.77, 4.22], [1.76, 6.72, 9.26], [6.46, 1.18, 0.16], [1.38, 7.06, 1.37], [1.32, 2.89, 0.29], [9.42, 6.08, 0.05], [8.03, 10.68, 9.05], [8.34, 8.07, 9.17], [4.6, 2.81, 4.11]], "Si": [[5.45, 2.11, 9.97], [0.98, 1.0, 4.83], [3.33, 10.24, 3.61], [3.12, 2.53, 3.46], [7.15, 0.93, 1.6], [6.58, 5.54, 7.86], [6.18, 5.37, 5.42], [5.39, 2.82, 7.0], [3.6, 0.17, 8.75], [9.68, 0.09, 2.72], [7.2, 9.24, 9.24], [2.67, 1.92, 0.48], [1.2, 6.48, 7.71], [9.38, 0.32, 8.17], [6.38, 8.38, 1.44], [1.98, 7.7, 2.8], [1.72, 8.61, 5.4], [6.07, 6.12, 2.64], [8.6, 5.97, 1.42], [2.17, 7.34, 10.67], [1.12, 1.61, 7.66], [5.11, 3.33, 1.82], [7.09, 8.22, 6.46], [8.79, 1.54, 4.99], [2.91, 4.12, 8.18], [1.44, 9.82, 1.19], [9.48, 8.12, 7.99], [7.71, 3.77, 3.2], [7.24, 9.76, 3.85], [0.4, 2.88, 9.64], [9.38, 5.54, 9.21], [3.63, 5.25, 3.68]]}}, "density": {"method": "The volume that VASP's r²SCAN+rVV10 gave after the learned potential's quench.", "known_error": "It was 4% from the measured density (root mean square) in 45 oxide glasses and dense films.", "g_per_cm3": 2.8}, "thermal_conductivity": {"method": "Calculated by the harmonic theory of Allen and Feldman, in r²SCAN+rVV10 without spin, by our plane-wave PAW DFT code. That relaxed the cell's atoms again at its volume, to 0.003 eV/Å, and found its force constants by perturbation theory, at 500 eV and Γ. They were interpolated to 4×4×4 wavevectors, with the long-ranged forces of the Born charges. A mode's diffusivity sums its couplings to the others by the heat flux, and we gave that sum's delta function a Gaussian's standard deviation of 1.7 meV, which is four spacings of the lower half of the modes. The modes have Bose–Einstein statistics, and the structure is frozen at every temperature. Anharmonicity, the long free paths of sound waves, any electrons' heat and a film's interfaces are left out.", "known_error": "It usually reads low, and it failed its check on films. For about 55 bulk oxide glasses at room temperature, it gave a median 0.8 of the measured value, and 0.65 to 1.1 for eight in ten. About a quarter of those were measured as diffusivities, which we multiplied by our own heat capacities. For 19 oxide and nitride films the median was 0.8 too, but that range was 0.5 to 1.6, and it predicted the changes between one laboratory's films no better than assuming none. In–Zn and In–Ga–Zn oxides read 0.45 to 0.75, and no oxide of Hf or Zr could be checked. Other temperatures are nearly unchecked, and the cold values can be much lower still, as Si₃N₄'s was at 100 K.", "at_300_k_w_per_m_k": 1.18, "along_x_y_and_z_at_300_k_w_per_m_k": [1.12, 1.25, 1.17], "by_temperature_w_per_m_k": {"100 K": 0.467, "150 K": 0.724, "200 K": 0.919, "250 K": 1.07, "300 K": 1.18, "400 K": 1.33, "500 K": 1.42, "600 K": 1.48}}, "dielectric_response": {"method": "Perturbation theory in r²SCAN+rVV10 by our DFT code, on a shifted 2×2×2 mesh, with the ions' part from the harmonic modes at Γ. One soft mode can dominate that part in a cell.", "known_error": "These weren't themselves checked against measurements. In 356 oxide cells both constants were a median 2% above those of a method in VASP, whose static constant erred by about 25% against measured oxides. That one was 1.6 to 1.8 times too high for five of nine films with much La or Zr, and only 0.4 to 0.6 of the four highest measured constants, those of Nb₂O₅, SrTa₂O₆, LaLuO₃ and a bismuth borate.", "electronic_dielectric_constant": 3.24, "static_dielectric_constant": 7.63, "mean_born_charges_e": {"Al": 2.77, "N": -2.23, "O": -1.93, "Si": 3.21}}, "run_times": ["r²SCAN+rVV10 relaxation, perturbation theory with a field and Allen–Feldman sums in our DFT code (102 atoms): 480 s on 16 vCPUs (AMD EPYC)."]}